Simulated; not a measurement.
{"material": "amorphous SiO₂/largely crystalline HfO₂ with an oxide layer of 50% Al and 50% Eu", "family": "dipole layers between amorphous silica and largely crystalline hafnia", "design": {"dopant": "Eu", "codopant": "Al", "share": 50}, "added_cations_1e14_per_cm2": {"Al": 3.63, "Eu": 3.63}, "method": "Learned potentials made this structure. NEP89 quenched the two films, and PET-MAD relaxed them, and then, with every mass set to 25 u, melted the middle of the stack at 5000 K, held it at 3200 K for 4.5 ps, cooled it to 1400 K in 9 ps and then to 100 K, and relaxed it. r²SCAN in VASP at 420 eV (PAW, Γ point, dipole correction) then relaxed it for up to 12 steps, towards 0.12 eV/Å. Atoms tagged 0 stayed where the potentials put them, and those tagged 2 moved as one body. A threshold shift is the vacuum step of a blank, which is the same stack with a layer of HfO₂, less this stack's. The learned potential is poor for open 4f shells, so it melted Y in place of Eu, and only the DFT relaxation tells the two apart. There Eu is trivalent, with its 4f electrons held in the core, so their levels are left out of the gap. Our DFT code has no PAW file of Eu, Gd or Yb with 4f in the core, so VASP calculated these cells. The undoped ones are our DFT code's.", "check_against_measurements": "This method missed its check: for six elements, differences between mean shifts were 0.32 V off, where 0.25 was allowed and predicting no change gives 0.44. That supports a large change's direction, and not its size. The other quantities are unchecked. Measured with Al alone, in other stacks: +40 mV for each 10¹⁴/cm² (Suarez-Segovia et al., IEEE Electron Device Letters), and +0.12 V for 0.56 nm of its oxide (Zheng et al., IEEE Transactions on Electron Devices, 2022). No measured shift was compared for Eu.", "limits": "There is no silicon channel, gate metal or fixed charge, and the layer was put at the interface by hand. The potentials have no explicit long-range electrostatics. PET-MAD's energies favour large dipoles more than r²SCAN's do, so it probably exaggerates differences between layers. The slab's free faces can set its gap. The melt's height is fixed by an assumed volume for each oxide, which the added thickness mostly repeats.", "note": "This is one small glass. Its step scatters from glass to glass by 0.6 to 1.2 V, depending on the layer, so only the mean of many is a prediction. A state's shares are of its weight inside VASP's PAW spheres, and another division would give other shares.", "zero_of_the_shifts": "The blank only adds HfO₂ to HfO₂, which should shift nothing, yet its vacuum step lies 0.26 ± 0.05 V from that of the stack with no layer, for an unknown cause. So the zero of these shifts is unsure by about that much, and those from the blank were mostly more negative than the measured ones. This layer's mean shift is negative from the blank and positive from the stack with no layer, so the calculation doesn't show which way it moves a threshold.", "threshold_shift_of_all_cells_V": {"mean": -0.202, "standard_error": 0.072, "cells": 128, "mean_from_the_stack_with_no_layer": 0.062}, "r2SCAN": {"vacuum_step_hafnia_less_silica_eV": -1.964, "slab_gap_eV": 3.837, "highest_filled_state_shares": {"Si": 0.0, "O": 0.94, "Hf": 0.04, "Al": 0.0, "Eu": 0.02}, "lowest_empty_state_shares": {"Si": 0.0, "O": 0.15, "Hf": 0.71, "Al": 0.0, "Eu": 0.14}, "threshold_shift_V": 1.113, "largest_force_left_eV_per_angstrom": 0.667, "dopants": {"Al": {"effective_coordination_number": 3.92, "oxygen_bond_angstrom": 1.759, "share_of_its_oxygens_on_Si": 0.31, "share_of_its_oxygens_on_Hf": 0.54}, "Eu": {"effective_coordination_number": 5.54, "oxygen_bond_angstrom": 2.315, "share_of_its_oxygens_on_Si": 0.05, "share_of_its_oxygens_on_Hf": 0.86}}, "Si_O_Si_bridges": 43, "oxygens_on_one_Si": 10, "O_O_bonds": 0}, "structure_from_the_learned_potentials": {"cell_angstrom": [10.5, 10.5, 29.0], "elements": "Si O Si O O O O O O Si O O O O Si Si O Si O Si O O O O Si O Si Si O O Si O O Si Si Si O O O Si O Si O O O Si Si Si Si O O O O O O O O O O O Si Si O O Si O O Si O O O O O O O Hf Hf O O Hf O O O Hf O O Hf O Hf O O Hf O Hf O O Hf Hf O O Hf O O Hf O O O O Hf Hf Hf O O O O O Hf O Hf O O O O O O O O Hf Hf O O O Hf Hf Hf O O O O O O Hf Hf O Al O Eu O O Eu Al O O O Al O Eu Eu O O Al O O O", "tags": "00010100001101010001111001111001111101100101001000011001000111011110001111212111112121212121211111221211212122221112212222211211122122121222122211111111111111111111", "positions_angstrom": [[9.522, 5.212, 6.519], [1.116, 10.161, 7.729], [8.882, 2.516, 6.512], [1.657, 7.064, 12.666], [2.77, 6.05, 5.686], [9.257, 3.419, 12.947], [8.828, 3.955, 5.735], [6.67, 3.954, 9.085], [2.35, 8.626, 5.804], [1.227, 9.735, 6.14], [9.349, 7.008, 12.402], [6.626, 7.672, 12.029], [7.623, 1.512, 6.245], [4.616, 8.22, 10.276], [9.323, 7.994, 6.458], [3.439, 4.398, 9.23], [2.025, 3.406, 5.424], [4.542, 7.228, 8.969], [2.175, 1.933, 7.475], [2.503, 6.554, 13.99], [8.536, 1.121, 10.609], [0.086, 1.195, 9.102], [3.129, 2.486, 12.063], [5.944, 7.46, 8.151], [6.15, 8.318, 6.771], [6.619, 6.228, 14.354], [7.934, 6.691, 11.616], [9.678, 7.828, 9.555], [2.477, 1.161, 9.976], [8.635, 5.38, 7.886], [1.447, 2.0, 6.017], [6.254, 2.105, 11.057], [7.831, 3.85, 14.925], [7.193, 0.822, 11.448], [10.034, 3.704, 11.542], [2.087, 2.511, 10.878], [1.71, 0.561, 5.297], [4.363, 3.134, 9.557], [4.954, 9.188, 12.896], [3.375, 7.465, 6.255], [9.518, 6.581, 5.676], [9.316, 3.236, 14.558], [7.717, 8.217, 6.351], [4.232, 5.764, 9.609], [3.365, 7.484, 7.88], [2.111, 4.739, 6.4], [0.361, 6.586, 11.85], [8.258, 4.146, 8.862], [6.875, 0.624, 7.411], [3.033, 4.495, 7.696], [9.944, 7.774, 7.965], [7.556, 0.492, 12.982], [0.549, 2.456, 11.381], [5.924, 9.937, 6.863], [8.842, 2.826, 8.11], [9.648, 9.373, 9.999], [4.935, 7.755, 5.799], [0.576, 4.932, 6.898], [10.242, 9.147, 5.77], [0.427, 7.133, 10.318], [9.255, 0.328, 9.4], [5.862, 2.634, 9.571], [5.98, 1.523, 8.403], [8.294, 7.076, 10.067], [5.556, 8.866, 11.434], [9.095, 4.085, 10.269], [6.419, 10.046, 10.783], [1.67, 0.915, 8.627], [10.326, 1.927, 6.14], [8.086, 10.448, 8.256], [2.128, 3.936, 10.054], [0.43, 4.991, 11.881], [6.57, 8.779, 14.805], [7.96, 6.617, 20.059], [1.164, 4.839, 23.699], [0.545, 1.484, 16.197], [8.169, 6.284, 22.169], [6.151, 1.937, 17.96], [9.699, 7.124, 17.133], [8.948, 10.449, 18.545], [9.571, 10.229, 16.595], [1.28, 0.919, 20.093], [6.412, 2.448, 21.693], [9.722, 2.872, 19.655], [1.158, 2.395, 23.636], [4.207, 3.662, 19.381], [2.913, 3.691, 23.275], [1.394, 6.595, 20.039], [6.414, 3.698, 23.279], [1.853, 2.477, 17.455], [4.667, 10.089, 23.695], [2.675, 2.105, 19.313], [9.911, 7.691, 21.678], [2.13, 4.114, 16.106], [8.368, 1.244, 20.043], [3.174, 0.33, 18.296], [5.323, 10.479, 18.38], [8.353, 10.296, 14.709], [6.417, 10.418, 21.882], [8.17, 10.096, 23.693], [6.126, 2.948, 19.649], [2.917, 5.162, 21.883], [7.997, 3.791, 19.461], [6.185, 7.477, 19.418], [9.914, 10.417, 21.872], [10.244, 9.197, 19.222], [2.912, 2.441, 21.688], [6.506, 6.915, 17.619], [4.668, 1.032, 22.173], [9.917, 8.945, 23.261], [1.165, 1.029, 22.161], [9.906, 2.445, 21.682], [1.963, 8.514, 17.684], [4.607, 6.262, 20.011], [9.305, 8.52, 14.807], [8.166, 2.403, 23.645], [4.668, 6.28, 22.172], [10.436, 3.742, 15.623], [2.919, 8.943, 23.266], [6.428, 7.696, 21.687], [2.921, 7.689, 21.683], [2.919, 10.414, 21.875], [4.661, 4.841, 23.703], [9.844, 1.81, 17.984], [1.288, 3.728, 19.698], [1.167, 7.648, 23.631], [4.806, 1.23, 20.029], [3.624, 2.793, 13.903], [0.394, 8.393, 16.152], [8.177, 7.652, 23.644], [6.416, 5.169, 21.89], [2.442, 5.405, 17.575], [8.165, 1.036, 22.167], [1.166, 6.275, 22.165], [2.833, 5.257, 19.438], [4.66, 2.398, 23.649], [4.576, 9.754, 16.476], [4.672, 7.649, 23.642], [8.166, 4.846, 23.7], [9.916, 5.162, 21.879], [4.014, 3.497, 15.964], [6.422, 8.946, 23.271], [9.913, 3.692, 23.271], [1.168, 10.089, 23.686], [5.43, 10.187, 14.94], [1.556, 10.253, 15.825], [9.881, 7.094, 19.308], [4.625, 8.915, 19.408], [7.386, 5.24, 11.988], [7.76, 7.138, 15.94], [5.639, 7.603, 13.734], [4.027, 7.003, 13.964], [1.883, 2.3, 14.86], [4.658, 1.194, 14.514], [2.869, 9.793, 16.875], [6.858, 0.568, 15.751], [2.317, 9.066, 19.757], [6.016, 2.631, 15.762], [2.464, 4.918, 14.225], [5.487, 3.629, 13.731], [6.829, 4.686, 13.552], [9.439, 1.596, 14.804], [7.127, 9.508, 18.643], [1.628, 7.226, 15.193]]}, "structure_after_r2SCAN": {"cell_angstrom": [10.5, 10.5, 29.0], "elements": "Si O Si O O O O O O Si O O O O Si Si O Si O Si O O O O Si O Si Si O O Si O O Si Si Si O O O Si O Si O O O Si Si Si Si O O O O O O O O O O O Si Si O O Si O O Si O O O O O O O Hf Hf O O Hf O O O Hf O O Hf O Hf O O Hf O Hf O O Hf Hf O O Hf O O Hf O O O O Hf Hf Hf O O O O O Hf O Hf O O O O O O O O Hf Hf O O O Hf Hf Hf O O O O O O Hf Hf O Al O Eu O O Eu Al O O O Al O Eu Eu O O Al O O O", "tags": "00010100001101010001111001111001111101100101001000011001000111011110001111212111112121212121211111221211212122221112212222211211122122121222122211111111111111111111", "positions_angstrom": [[9.522, 5.212, 6.519], [1.116, 10.161, 7.729], [8.882, 2.516, 6.512], [1.376, 7.379, 12.825], [2.77, 6.05, 5.686], [9.086, 3.702, 13.002], [8.828, 3.955, 5.735], [6.67, 3.954, 9.085], [2.35, 8.626, 5.804], [1.227, 9.735, 6.14], [9.21, 7.064, 12.437], [6.743, 8.056, 11.854], [7.623, 1.512, 6.245], [4.588, 8.283, 10.165], [9.323, 7.994, 6.458], [3.404, 4.412, 9.238], [2.025, 3.406, 5.424], [4.542, 7.228, 8.969], [2.175, 1.933, 7.475], [1.86, 7.094, 14.349], [8.446, 1.073, 10.664], [0.058, 1.162, 9.121], [2.796, 2.671, 12.272], [5.944, 7.46, 8.151], [6.15, 8.318, 6.771], [5.87, 6.762, 14.328], [7.804, 6.868, 11.598], [9.651, 7.824, 9.55], [2.391, 1.246, 10.034], [8.635, 5.38, 7.886], [1.447, 2.0, 6.017], [6.222, 2.276, 11.047], [7.351, 4.422, 14.841], [7.043, 0.944, 11.459], [9.93, 3.869, 11.61], [1.935, 2.585, 10.921], [1.71, 0.561, 5.297], [4.309, 3.13, 9.532], [4.528, 9.05, 12.628], [3.375, 7.465, 6.255], [9.518, 6.581, 5.676], [8.825, 3.721, 14.582], [7.717, 8.217, 6.351], [4.214, 5.771, 9.628], [3.365, 7.484, 7.88], [2.111, 4.739, 6.4], [0.233, 6.712, 11.913], [8.258, 4.146, 8.862], [6.875, 0.624, 7.411], [3.033, 4.495, 7.696], [9.944, 7.774, 7.965], [7.254, 0.753, 13.056], [0.372, 2.574, 11.39], [5.924, 9.937, 6.863], [8.842, 2.826, 8.11], [9.596, 9.36, 10.02], [4.935, 7.755, 5.799], [0.576, 4.932, 6.898], [10.242, 9.147, 5.77], [0.394, 7.177, 10.368], [9.21, 0.321, 9.442], [5.818, 2.67, 9.533], [5.98, 1.523, 8.403], [8.296, 7.031, 10.04], [5.47, 8.918, 11.36], [9.011, 4.19, 10.316], [6.144, 10.266, 10.826], [1.67, 0.915, 8.627], [10.326, 1.927, 6.14], [8.086, 10.448, 8.256], [2.081, 3.985, 10.069], [0.408, 5.112, 11.952], [5.723, 9.349, 15.066], [7.005, 7.218, 20.338], [0.229, 5.51, 23.94], [-0.148, 2.029, 16.395], [7.234, 6.955, 22.41], [5.303, 2.512, 18.267], [8.909, 7.654, 17.326], [8.073, 11.05, 18.674], [8.897, 10.734, 16.792], [0.284, 1.642, 20.343], [5.477, 3.119, 21.934], [8.864, 3.395, 19.855], [0.222, 3.066, 23.877], [3.303, 4.279, 19.647], [1.977, 4.362, 23.516], [0.487, 7.207, 20.273], [5.479, 4.369, 23.521], [1.094, 3.025, 17.682], [3.732, 10.76, 23.937], [1.783, 2.724, 19.582], [8.976, 8.362, 21.919], [1.576, 4.582, 16.319], [7.546, 1.8, 20.253], [2.261, 0.885, 18.636], [4.446, 11.093, 18.811], [7.72, 10.806, 14.881], [5.482, 11.089, 22.123], [7.234, 10.767, 23.934], [5.227, 3.596, 19.891], [1.982, 5.833, 22.125], [7.138, 4.351, 19.664], [5.291, 8.078, 19.631], [8.978, 11.088, 22.113], [9.344, 9.81, 19.423], [1.976, 3.112, 21.929], [5.688, 7.461, 17.847], [3.732, 1.703, 22.414], [8.982, 9.616, 23.503], [0.229, 1.7, 22.402], [8.97, 3.116, 21.923], [1.143, 9.032, 17.897], [3.701, 6.883, 20.248], [8.529, 9.013, 15.001], [7.23, 3.074, 23.886], [3.732, 6.951, 22.413], [9.877, 4.193, 15.743], [1.983, 9.614, 23.507], [5.492, 8.367, 21.928], [1.985, 8.36, 21.924], [1.984, 11.085, 22.116], [3.726, 5.512, 23.945], [9.009, 2.381, 18.144], [0.409, 4.336, 19.88], [0.231, 8.319, 23.872], [3.877, 1.903, 20.321], [3.077, 3.174, 14.094], [-0.373, 8.904, 16.351], [7.241, 8.323, 23.885], [5.481, 5.839, 22.131], [1.729, 5.918, 17.776], [7.23, 1.707, 22.408], [0.231, 6.946, 22.406], [1.942, 5.872, 19.665], [3.724, 3.069, 23.89], [3.821, 10.401, 16.938], [3.737, 8.32, 23.883], [7.231, 5.517, 23.941], [8.98, 5.833, 22.12], [3.447, 3.961, 16.213], [5.487, 9.617, 23.513], [8.977, 4.363, 23.512], [0.232, 10.76, 23.927], [4.844, 10.779, 15.561], [0.841, 10.775, 16.035], [8.938, 7.65, 19.519], [3.763, 9.509, 19.746], [7.043, 5.528, 12.078], [6.977, 7.61, 16.105], [4.777, 8.138, 14.036], [3.23, 7.837, 14.734], [1.341, 2.768, 15.081], [4.146, 1.672, 14.817], [2.077, 10.343, 17.179], [6.331, 1.106, 16.106], [1.326, 9.677, 20.025], [5.509, 3.251, 15.992], [1.98, 5.458, 14.532], [4.873, 4.16, 13.922], [6.226, 5.205, 13.564], [8.789, 2.099, 14.985], [6.253, 10.106, 18.896], [0.685, 7.643, 15.332]]}, "run_times": ["melt and quench of 2 cells with the learned potential PET-MAD, 64 runs (164 atoms): 2,429 to 6,359 s each on 4 vCPUs (AMD EPYC, Intel Xeon).", "r²SCAN relaxation in VASP, 128 runs (164 atoms): 1,006 to 4,947 s each on 16 vCPUs (AMD EPYC, Intel Xeon).", "HSE06 single point in VASP, 4 runs (164 atoms): 1,212 to 1,855 s each on 16 vCPUs (AMD EPYC)."]}